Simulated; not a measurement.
{"formula": "KScTeSe", "space_group": "R3m", "property": "refractive index and optical absorption", "method": {"name": "r²SCAN+rVV10 by independent particles, moved to HSE06's gap, without excitons, local fields, phonons or spin–orbit coupling", "program": "dft", "known_error": "In our tests on 54 crystals with direct gaps over 1.2 eV, it missed the refractive index measured below the gap by 3% on average, while Abbe numbers were about a quarter too high, and absorption near the edge was often only half the measured."}, "notes": ["If p, d or f levels of Te form a band edge, spin–orbit coupling mixes them, which can shrink the spread between polarisations.", "The onsets share the error of HSE06's gap. In our tests on 150 semiconductors to which it gave 1 to 4 eV, HSE06 missed the measured gap by 0.3 eV on average, and was up to about 1 eV too narrow in ionic ones.", "The remaining notes are on the crystal's structure and ground state.", "Without spin–orbit coupling, a narrow gap in r²SCAN+rVV10 of a compound of Sb, Te, Hg or Tl can be too wide as well as too narrow.", "With spin–orbit coupling a gap in r²SCAN+rVV10 is usually too narrow, so it needn't be nearer the real one than the gap without."], "caution": "Some of these results are doubtful; see the notes after them.", "structure": {"cell": {"a": 4.118, "c": 23.435}, "sites": [["K", "3a", 0, 0, 0], ["Sc", "3a", 0, 0, 0.4884], ["Te", "3a", 0, 0, 0.2277], ["Se", "3a", 0, 0, 0.7616]], "relaxed_in": "r²SCAN+rVV10", "starting_structure": "a calculated one from the Open Quantum Materials Database"}, "values": {"refractive_index_at_long_wavelengths": 2.55, "electronic_permittivity": 6.51, "refractive_index_at_589_nm": 2.95, "refractive_index_at_589_nm_by_polarisation": {"across c": 3.12, "along c": 2.57}, "birefringence_at_long_wavelengths": 0.248, "birefringence_at_589_nm": 0.552, "abbe_number": null, "onset_of_direct_absorption_at_1_per_μm_eV": 2.37, "onset_above_band_gap_eV": 0.74, "onset_of_direct_absorption_at_10_per_μm_eV": 2.48, "direct_absorption_at_589_nm_per_μm": 0, "efficiency_of_an_ideal_solar_cell_0.5_μm_thick_by_direct_absorption_percent": 9.5}, "ground_state": {"method": "r²SCAN+rVV10", "program": "dft", "energy_above_hull_meV_per_atom": 16, "magnetic_order": "none"}, "notes_on_the_results": {"notes": ["Every transition is moved up by 0.65 eV, which makes the least direct gap 2.37 eV, as in HSE06. The band gap in HSE06 is 1.63 eV, and without phonons nothing is absorbed between the two.", "The transition across r²SCAN+rVV10's least direct gap, at Γ, is allowed: its Kane energy 2|p|²/m is 1.77 eV, as a mean over polarisations (2.6 across c and 0.02 along c). Several states lie at each end, and the Kane energy is summed over those at one end.", "Some polarisation reaches 1 per μm at 2.37 eV, and at 2.95 eV all of them do, a spread of 0.59 eV. By axis, it is first reached at 2.37 eV across c and 2.95 eV along c.", "Up to 9 eV, the mean ε₂, smoothed by 0.1 eV, has peaks of 7.3 at 3.1 eV, 9.3 at 4.6 eV, 6.1 at 6.5 eV and 6.5 at 7.6 eV.", "The mean index rises by 0.5394 from 656 to 486 nm, for an Abbe number of 3.6, which doesn't count, since the crystal absorbs at or near those wavelengths.", "Sunlight (AM1.5G) offers 24.6 mA/cm² above the band gap of 1.63 eV, of which a film 500 nm thick on a mirror, with no reflection at its front, absorbs 7.9 by direct transitions. With only the radiative loss of a perfect absorber with that gap, a film's efficiency would be 9.5%. With so indirect a gap a real film also absorbs with a phonon's help, as silicon does, and could be far more efficient.", "Spin–orbit coupling, which is left out, narrows the least direct gap by 0.28 eV, and may move the onsets by as much. The absorption at 589 nm could then be much stronger."]}, "run_times": {"this_property": ["HSE06 single point with band energies (4 atoms, 196 k-points, bands at 2 k-points): 14 s on 16 vCPUs (AMD EPYC).", "r²SCAN+rVV10 single point with independent-particle optics (4 atoms, 196 k-points, 53 bands, k·p interpolation between the k-points): 36 s on 4 vCPUs (Intel Xeon).", "r²SCAN+rVV10 single point with independent-particle optics (4 atoms, 196 k-points, 1 k-point for the optics, 14 empty bands): 31 s on 4 vCPUs (Intel Xeon).", "Together these used 8.2 vCPU-minutes."]}}